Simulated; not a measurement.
{"formula": "HfZr3O8", "space_group": "I-42m", "property": "point defect", "of": {"defect": "Al on Hf's site"}, "method": {"name": "r²SCAN supercell at one k-point, searched from several starting structures in PBEsol, relaxed in VASP, given its energies by single points in our DFT code, corrected for its size, and set against HSE06's band edges, with VASP's changes of energy in a larger supercell of 144 atoms", "program": "VASP 6.6.1 for the supercells' structures, with our DFT code for their energies, our DFT code for the band edges and the permittivity, and pydefect 0.10.1 for the correction", "known_error": "Twenty-four acceptors' levels were 0.26 eV from measured ones on average, and mostly too deep; formation energies were 0.5 eV off for Schottky and Frenkel pairs, nearly all in halides, and a like calculation of neutral oxygen vacancies was 0.8 eV off; those tests had no larger supercell, with which 21 acceptors' error fell from 0.22 to 0.16 eV. All those tests but the oxygen vacancies' had VASP's energies for the supercells, and not our DFT code's. The cells weren't relaxed again in our DFT code, which would usually change the energies only slightly. A capture's relaxation and emission peak are more sensitive to that."}, "notes": ["Charges from +3 to −1 were calculated, in a supercell of 60 atoms whose images lie 9.6 Å apart. There, at one mean-value k-point, away from Γ, VASP relaxed 20 defect structures with PBEsol, and then, with r²SCAN, the best at each charge that the defect held. A relaxation stops, often at its first step in the second functional, once it is predicted to gain under 4 meV more in the first or 8 meV in the second, and that gain is counted. One that runs out of steps may have up to 50 meV left. The size correction (after Kumagai and Oba) uses a static permittivity of 18 to 86 by axis.", "The remaining notes are on the crystal's structure and ground state.", "The gap in r²SCAN is typically 20 to 30% too narrow, by our tests."], "caution": "Some of these results are doubtful; see the notes after them.", "values": {"host_band_gap_eV": 5.83, "stable_charges": [3, 2, 1, -1], "transition_levels": [{"charges": "+3/+2", "above_valence_band_eV": 0.9, "below_conduction_band_eV": 4.93}, {"charges": "+2/+1", "above_valence_band_eV": 1.11, "below_conduction_band_eV": 4.72}, {"charges": "+1/-1", "above_valence_band_eV": 1.4, "below_conduction_band_eV": 4.43}], "formation_energy_with_fermi_level_at_valence_band_top_eV": {"+3": -1.44, "+2": -0.54, "+1": 0.57, "0": 2.37, "-1": 3.36}, "formation_energy_with_fermi_level_in_mid_gap_eV": 0.45, "growth_for_these_energies": {"favours_the_defect": "most", "chemical_potentials_from_elements_at_0_K_eV": {"Al": -6.62, "Hf": -9.21}, "in_equilibrium_with": ["the phases into which the crystal would decompose, in its place", "O₂ gas at 1000 K and 1 bar", "solid ZrO₂ from the Materials Project", "solid Al₂O₃ from the Materials Project"]}, "unpaired_electrons": {"+3": 0, "+2": 1, "+1": 0, "-1": 0}, "capture_of_a_carrier": {"charge_before": 0, "captures": "electron", "zero_phonon_line_eV": 4.84, "relaxation_energy_eV": 1.78, "mean_phonon_energy_meV": 50, "huang_rhys_factor": 35.4, "classical_barrier_to_nonradiative_capture_eV": 1.31, "emission_peak_if_radiative_eV": 3.05, "emission_width_at_300_K_eV": 0.81}}, "structure": {"cell": {"a": 5.084, "c": 10.444}, "sites": [["Hf", "2a", 0, 0, 0], ["Zr", "2b", 0, 0, 0.5], ["Zr", "4d", 0, 0.5, 0.25], ["O", "8i", 0.2487, 0.2487, 0.098], ["O", "8i", 0.2501, 0.2501, 0.8487]], "relaxed_in": "r²SCAN", "starting_structure": "an ordered model of a disordered alloy, made by putting other elements into a structure from the Materials Project or the Crystallography Open Database and relaxing it with the learned potential PET-OMat"}, "ground_state": {"method": "r²SCAN", "program": "our DFT code", "energy_above_hull_meV_per_atom": 32, "magnetic_order": "none"}, "notes_on_the_results": {"notes": ["Aligned by the mean electrostatic potential, HSE06's valence-band top lies 0.71 eV below r²SCAN's, and its conduction-band bottom 0.41 eV above r²SCAN's, whose gap is 4.71 eV with the supercell's settings. These values leave out spin–orbit coupling, which hardly changes the ground state's gap. Unless it is said below, a deep level stays put while those edges move, so its depth changes by that edge's shift.", "The formation energies and levels are from single points in our DFT code with r²SCAN, at the same k-point, on the structures that VASP relaxed: the perfect cell's and the defect's at charges of +3, +2, +1, 0 and −1. The elements' energies are our DFT code's too, as the chemical potentials are. The structures, the spins, the orbitals that decide which states count, the changes in the larger supercell and the relaxation that follows a capture are VASP's. So are r²SCAN's own gap and band edges above, and the energy by which the perfect crystal traps a carrier, which therefore compares only roughly with the energies here.", "With r²SCAN, VASP also relaxed the states that are stable or nearly so in a larger supercell, of 144 atoms whose images lie 12.0 Å apart, and corrected them likewise. That changed their energies by +0.36 eV at +3, +0.24 eV at +2, −0.10 eV at +1, −0.10 eV at 0 and +0.07 eV at −1. The results include those changes, while the structures, the relaxation that follows a capture and any other state's energy are the first cell's. Counting from the valence-band top, the first cell alone gave (+3/+2) at 1.02 eV; (+2/−1) at 1.36 eV. A still larger cell might move (+3/+2) by up to as much again, either way.", "The level (+1/−1) takes more than one electron at once (negative U), and there the charge 0 lies 0.40 eV higher.", "At a charge of −1, it has 4 O at 1.84 Å, where Hf had 8 O at 2.06 to 2.39 Å. At a charge of +1, it has 6 O at 1.81 to 2.52 Å, where Hf had 8 O at 2.06 to 2.39 Å, and lies 0.5 Å off the site, and one O atom has moved 1.2 Å off its site. At a charge of +2, with one unpaired electron and 82% of the atoms' spin on two O, it has 6 O at 1.80 to 2.58 Å, where Hf had 8 O at 2.06 to 2.39 Å, and lies 0.7 Å off the site, and one O atom has moved 1.0 Å towards the defect's site. At a charge of +3, it has 5 O at 1.80 to 1.95 Å, where Hf had 8 O at 2.06 to 2.39 Å, and lies 0.7 Å off the site, and one O atom has moved 1.1 Å towards the defect's site.", "These energies put the crystal 32 meV per atom above its competing phases of other formulas, so it is taken as level with them, which narrows the chemical potentials' range or fixes them.", "At a charge of 0 the defect can capture an electron from the conduction-band bottom, which frees 4.84 eV. The atoms then move, by 3.7 amu^½ Å in mass-weighted distance, and give 1.78 eV to phonons, so the emission peaks at 3.05 eV. Of that relaxation, 0.41 eV is the correction for the cell's size, mostly for the ions' polarisation beyond it. The motion and its forces are only those within the cell. By the forces that set off that motion, the phonons' mean energy is 50 meV, and so the Huang–Rhys factor is 35. That makes the band 0.71 eV wide at half its height in the cold, and 0.81 eV at 300 K. The two states' parabolas cross 1.3 eV up, which is the classical barrier to capture without light. Any error in HSE06's gap passes into these energies. This capture is at the level (0/−1), 0.99 eV above the valence-band top and 4.84 eV below the conduction-band bottom. That isn't among the levels above, since the state at a charge of 0 misses being stable by 0.40 eV where it comes nearest. In that state, with one unpaired electron and 86% of the atoms' spin on two O, it has 5 O at 1.82 to 2.20 Å, where Hf had 8 O at 2.06 to 2.39 Å, and lies 0.3 Å off the site. Stiff modes rule the phonons' mean energy, so the Huang–Rhys factor is a lower bound. The electron is taken from its band's edge, though by this method it first traps itself in this crystal, by 0.31 eV, which would lower the zero-phonon line by as much. In our tests in GaN, this method's emission peaks were 0.15 to 0.9 eV too low.", "O₂ is taken as no richer than at 1000 K and 1 bar, and all else is at 0 K. With the Fermi level less than 0.48 eV above the valence-band top, or less than 2.47 eV below the conduction-band bottom, its energy is below zero, so it would form until it had pushed the Fermi level back.", "The charge +2 is stable by only 0.10 eV, which is within this method's error, so it may not be stable at all. This Al has no valence electron left to give once the defect's charge is −1, so at +1 and +3 the further holes are on the host's atoms, some of which may have formed a new bond. Only the nearest neighbours are listed, so longer bonds may be left out. HSE06 often makes so wide a gap too narrow, by a few tenths of an eV or, in the widest, by over 2 eV, so levels may lie further from one edge or both than is given, and one just inside the true gap may be missed. The edges' error also passes into the formation energies of charged states, and of those with a shallow or localised carrier."]}, "run_times": {"this_property": ["Our DFT code, HSE06 single point with band energies (12 atoms, 75 k-points, bands at 7 k-points): 78 s on 16 vCPUs (AMD EPYC).", "Our DFT code, r²SCAN single point with band energies (12 atoms, 147 k-points, bands at 4 k-points): 10 s on 4 vCPUs (AMD EPYC).", "Our DFT code, r²SCAN DFPT Γ-point phonons, permittivity and Born charges with their ground state (12 atoms, 75 k-points, 75-point k-mesh for the density and further k-points of its own for the field's response): 21 s on 16 vCPUs (AMD EPYC).", "pydefect, finite-size charge corrections, 26 runs: 1 to 4 s each on 4 vCPUs (AMD EPYC), summing to 60 s.", "Our DFT code, r²SCAN single point, 6 runs (60 atoms, 1 k-point): from 13 s (charged cell) to 27 s (spin-polarised) on 4 vCPUs (Intel Xeon), summing to 1.9 min.", "Its runs, timed or not, include those on the perfect crystal, and any on an element, but not those behind its hull of competing phases."]}}